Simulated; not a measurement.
{"formula": "ErMnO3", "space_group": "P6_3cm", "property": "electric field gradients and quadrupole couplings", "method": {"name": "r²SCAN+U (U = 1.7 eV on Mn)", "program": "our DFT code", "known_error": "In our tests on 74 crystals, none a known magnet or with a U, 83 quadrupole couplings lay typically 10% from the measured ones, but small ones can be far off, and in four salts with nearly degenerate d orbitals Fe's Mössbauer splittings were mostly 1.6 to 3 times too large."}, "notes": ["The gradients are for atoms at rest. Vzz is the tensor's principal value of largest size. A coupling is the size of eQVzz/h, for the isotope's tabulated quadrupole moment Q (Stone, IAEA, INDC(NDS)-0833, 2021). A site's number counts its element's sites in the structure's order.", "Any hyperfine field from the 4f moments of Er is left out.", "The remaining notes are on the crystal's structure and ground state.", "Er is calculated as trivalent, with its 4f electrons held in the core, so their moment and levels are left out. Its PAW file is pslibrary's, regenerated with an added f projector that was set by agreement with VASP.", "In our tests on oxides, the gap in r²SCAN with a U missed measured ones by 0.5 eV on average, and was about as often too wide as too narrow.", "r²SCAN+U can choose the wrong magnetic order, or give one to a crystal that really has none."], "caution": "The crystal's structure or ground state is in some doubt; see the notes after the results.", "values": {"sites": {"Er1": {"Vzz_1e21_V_per_m2": null}, "Er2": {"Vzz_1e21_V_per_m2": null}, "Mn": {"Vzz_1e21_V_per_m2": 1.22, "asymmetry": 0.22, "isotope": "55Mn", "quadrupole_coupling_size_MHz": 9.72, "highest_NQR_line_MHz": 2.89}, "O1": {"Vzz_1e21_V_per_m2": -7.31, "asymmetry": 0.02, "isotope": "17O", "quadrupole_coupling_size_MHz": 4.52, "highest_NQR_line_MHz": 1.36}, "O2": {"Vzz_1e21_V_per_m2": -6.8, "asymmetry": 0.03, "isotope": "17O", "quadrupole_coupling_size_MHz": 4.21, "highest_NQR_line_MHz": 1.26}, "O3": {"Vzz_1e21_V_per_m2": 4.52, "asymmetry": 0.17, "isotope": "17O", "quadrupole_coupling_size_MHz": 2.8, "highest_NQR_line_MHz": 0.834}, "O4": {"Vzz_1e21_V_per_m2": 4.54, "asymmetry": 0.09, "isotope": "17O", "quadrupole_coupling_size_MHz": 2.81, "highest_NQR_line_MHz": 0.841}}}, "structure": {"cell": {"a": 6.076, "c": 11.388}, "sites": [["Er", "2a", 0, 0, 0], ["Er", "4b", "1/3", "2/3", 0.0454], ["Mn", "6c", 0.3336, 0, 0.2758], ["O", "2a", 0, 0, 0.3007], ["O", "4b", "1/3", "2/3", 0.2547], ["O", "6c", 0.3051, 0, 0.1117], ["O", "6c", 0.361, 0, 0.4397]], "relaxed_in": "r²SCAN+U (U = 1.7 eV on Mn)", "starting_structure": "a measured one from the Crystallography Open Database"}, "ground_state": {"method": "r²SCAN+U", "program": "our DFT code", "energy_above_hull_meV_per_atom": 0, "magnetic_order_without_4f_moments": "ferrimagnetic", "kind_of_order_is_decided_in_this_method": false}, "notes_on_the_results": {"notes": ["In 10²¹ V/m², Vzz comes out as −0.99 (asymmetry 0.06) at Er1 and +11.8 (asymmetry 0.01) at Er2. That isn't given as a value, since the 4f electrons are frozen as a round shell, which leaves out their own gradient.", "By Löwdin's projections, Mn's d orbitals hold 5.06 electrons, and dxy + dx²−y² − (dxz + dyz)/2 − dz² is +0.31, with z along the axis of Vzz. These counts move charge from anions to cations, so they compare only between sites with like neighbours, and to about 0.03 electron. A positive imbalance makes Vzz more positive, but uneven p orbitals, which aren't counted, often outweigh it.", "The gradients are those of the magnetic state, whose order, uneven filling of the orbitals or slight distortion can give a site a gradient or an asymmetry that the structure's symmetry forbids. Where it makes a site's atoms differ, the largest is given. Vzz runs from +0.81 to +1.22 at Mn. An NQR line leaves out the hyperfine field of that order, which would split it.", "The remaining notes are on the crystal's structure and ground state.", "The magnetic order is undecided, since the lowest states are too close to rank with confidence.", "The gap depends on the order: in r²SCAN+U and on the same k-points, another state, with opposed spins and no net moment, has a gap that is 0.06 eV wider.", "The electrons with a U may settle in several states, and this is the lowest that a search found in this cell."]}, "run_times": {"this_property": ["Our DFT code, r²SCAN+U single point with electric field gradients (30 atoms, 320 k-points, spin-polarised): 2.5 min on 16 vCPUs (AMD EPYC).", "Our DFT code, r²SCAN+U single point (30 atoms, 320 k-points, spin-polarised): 2.7 min on 16 vCPUs (AMD EPYC).", "Together these used 83 vCPU-minutes."]}}